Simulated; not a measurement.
{"step": "Ni(EtCp)* → Ni(cyclo[C(CHCH3)CHCHCHCH])* + H*", "abbreviations": {"EtCp": "ethylcyclopentadienyl, C7H9"}, "face": "NiAl(110)", "about": "Part of a network of reactions for the thermal atomic layer deposition of NiAl on itself. The slab was cut from the crystal at rev-vdW-DF2's lattice (a = 2.881 Å), and is 6.2 Å thick, with its lowest 50% of atoms held and Al and Ni outermost. In rev-vdW-DF2 it had the lowest surface energy of 8 endings of 5 low-index faces that aren't polar, each in its smallest cell, at chemical potentials midway between those of the film's equilibria with its two neighbouring solids. In rev-vdW-DF2's tests of this slab with Cl, CO and an adatom, a finer k-mesh than the energies' moved an energy of adsorption by up to 0.02 eV (1.2%), a wider cell (where the site was the same) by 0.01 eV (1.1%), and more held layers by 0.04 eV (2.9%), where the percentages are of those energies' mean size.", "method": "Plane-wave PAW DFT in our DFT code. rev-vdW-DF2 made the structures and vibrations, from starts that learned potentials proposed, and r²SCAN+rVV10, optB88-vdW and RPBE are single points on those structures. optB88-vdW is close kin to rev-vdW-DF2, so their agreement shows little, and RPBE has no dispersion, so it binds large fragments too weakly. A star marks what is adsorbed. Each fragment is alone in its cell on a clean face, where a film that grows is crowded and rough. Energies are electronic, with no zero-point energy unless they say so. The slab is Al32Ni32, with its lowest 32 atoms held, in a cell of 0.94 nm² by 25 Å, with a dipole correction. Its k-mesh is 2×2 shifted for structures and 3×3 for energies, which are extrapolated from a Gaussian smearing of 0.2 eV. Each energy had a search for lower electronic states. rev-vdW-DF2's also tested for a magnet, and the other methods have spin only where it found one. Wavenumbers are with the slab held still, so by the reduced mass the stretch of a bond to one of its atoms is too low, by up to about half where that atom is much the lighter. Reactants and products are each at their lowest found, and apart, from runs that aren't among those timed here. Atoms count as bonded within 1.22 times the sum of their covalent radii plus 0.1 Å, and hollows of different stacking aren't told apart.", "search": "The learned potential PET-MAD began 18 scans and 40 guesses with the bonds half made, and refined the lowest, which it also tried at 24 other places. Another learned potential climbed from 32 copies of the lowest tops. DFT tried 3 of the lowest paths, and a lower one may exist. Moves between sites and conformers are taken to be faster than the step. One calculator jumped between all these structures, which is the likely cause of any warning on its trajectory's energy.", "known_errors": ["Against 15 barriers of small molecules on Ru, Rh, Ir and NiAl, derived from measurements (three are those of functionals that match molecular beams, one of them RPBE), the mean absolute error was 0.41 eV (46% of the mean size) in rev-vdW-DF2, 0.50 (55%) in r²SCAN+rVV10, 0.35 (39%) in optB88-vdW and 0.16 (18%) in RPBE. On average rev-vdW-DF2 put the 7 from the gas 0.56 eV (77%) too low, the 5 splittings on the surface 0.29 eV (31%) too low and the 3 recombinations 0.28 eV (22%) too high. In rev-vdW-DF2, 29 differences between them of over 0.2 eV (0.87 on average) were 58% off, and 86% had the right sign. So rev-vdW-DF2 missed our pass mark (0.2 eV and 25%, with differences under 50% off and 85% right in sign). RPBE met it. Trends between faces are barely tested. No measured case had a halogen, a precursor or a large ligand, or was on Mo or a silicide.", "In all 26 whole reactions that were checked against tabulated enthalpies (of metal halides, carbonyls and RuO₄), all four methods put the way from the gaseous precursor to the film too far uphill, by a mean 1.6 to 1.9 eV a molecule (47% to 57% of the mean size). Their spread doesn't show this error, and how it's shared among the steps is unknown.", "A random 162 steps were searched again on PET-MAD alone, about three times as hard and from another seed. In rev-vdW-DF2 its top was over 0.1 eV lower (about 14% of a typical barrier) in 24, and that much higher in 11. Only 10 of the lower ones were converged saddles that lead to the products, and those were at most 0.5 eV lower.", "As a test of the program alone, VASP made r²SCAN+rVV10 single points on the same structures for 1099 steps of smaller fragments without spin. Its barriers differed from our DFT code's by a mean 0.004 eV (0.6% of their mean size), and by at most 0.03."], "outcome": "The top is a saddle that was converged on DFT's forces, with a negative curvature along its mode. DFT relaxations from its two sides gave the structures before and after it. Those could stop at 0.05 eV/Å, so either may be a shelf and no true minimum.", "top_above_the_reactants_eV": {"rev-vdW-DF2": 1.03, "r²SCAN+rVV10": 1.07, "optB88-vdW": 1.06, "RPBE": 1.18, "range": "0.15 eV, 14% of their mean size (0.04 eV without RPBE)"}, "reaction_energy_eV": {"rev-vdW-DF2": 0.62, "r²SCAN+rVV10": 0.63, "optB88-vdW": 0.64, "RPBE": 0.87, "range": "0.25 eV, 36% of their mean size (0.02 eV without RPBE)", "signs": "agree"}, "rates": {"about": "By transition-state theory, at kT/h over the highest in free energy of the top and the two sides, with no tunnelling, diffusion or count of equivalent paths. Where two fragments meet, a constant is per site, and is to be multiplied by both coverages. The adsorbate's atoms vibrate harmonically on a rigid slab, with imaginary modes and those under 50 cm⁻¹ raised to that, which understates the entropy of what is loosely bound.", "°C": [200, 300, 400], "forward": {"rev-vdW-DF2_zero_point_change_to_the_top_eV": -0.2, "rev-vdW-DF2_prefactor_over_the_top_at_300_°C_per_s": "3.6e+12", "log10_rate_constant_per_s": {"rev-vdW-DF2": [3.7, 5.3, 6.5], "r²SCAN+rVV10": [3.3, 5.0, 6.2], "optB88-vdW": [3.3, 5.0, 6.2], "RPBE": [2.0, 3.9, 5.3], "range": [1.7, 1.4, 1.2], "range_without_RPBE": [0.4, 0.3, 0.3]}}, "backward": {"rev-vdW-DF2_zero_point_change_to_the_top_eV": -0.04, "rev-vdW-DF2_prefactor_over_the_top_at_300_°C_per_s": "2.1e+13", "log10_rate_constant_per_s": {"rev-vdW-DF2": [9.3, 10.0, 10.6], "r²SCAN+rVV10": [9.0, 9.8, 10.4], "optB88-vdW": [9.2, 10.0, 10.5], "RPBE": [10.4, 11.0, 11.4], "range": [1.4, 1.2, 1.0], "range_without_RPBE": [0.3, 0.2, 0.2]}}}, "in_rev-vdW-DF2": {"apart": {"Ni(EtCp)*": "Ni to 2 Al and 2 Ni", "Ni(cyclo[C(CHCH3)CHCHCHCH])*": "Ni to 2 Al and 2 Ni; C to 1 Al", "H*": "H to 1 Al and 2 Ni"}, "along_the_path": {"before": {"eV_against_the_top_on_the_structures_mesh": -1.03, "parting_C6–H8_Å": 1.11, "bonded": "Ni to 2 Al and 2 Ni"}, "top": {"eV_against_the_top_on_the_structures_mesh": 0.0, "parting_C6–H8_Å": 1.9, "bonded": "Ni to 2 Al and 2 Ni; H to 1 Ni"}, "after": {"eV_against_the_top_on_the_structures_mesh": -0.27, "parting_C6–H8_Å": 3.0, "bonded": "Ni to 2 Al and 2 Ni; H to 1 Al and 2 Ni"}}, "at_the_top": {"bonds_to_the_slab_Å": {"Ni1–Ni(s)": [2.38, 2.38], "Ni1–Al(s)": [2.49, 2.52], "H8–Ni(s)": [1.6]}, "own_bonds_Å": {"C2–C6": 1.49, "Ni1–C9": 2.26, "C6–C9": 1.4, "Ni1–C10": 2.14, "C9–C10": 1.46, "Ni1–C12": 2.08, "C10–C12": 1.42, "Ni1–C14": 2.08, "C12–C14": 1.44, "Ni1–C16": 2.14, "C9–C16": 1.45, "C14–C16": 1.42}, "bader_charge_e": -0.75, "bader_charges_e": {"Ni1": -0.28, "C2": 0.03, "C6": -0.03, "C9": -0.06, "C10": -0.11, "C12": -0.09, "C14": -0.1, "C16": -0.1}, "work_function_eV": {"clean": 4.89, "with_it": 4.06}, "d_band_centre_of_the_bonded_atoms_when_clean_eV": -1.53, "largest_move_of_a_slab_atom_Å": 0.18, "wavenumbers_cm-1": "211i 55 65 77 132 135 141 164 167 210 267 341 354 412 445 557 568 614 671 768 787 805 809 848 876 888 944 994 1022 1033 1041 1075 1175 1193 1254 1304 1335 1353 1373 1409 1418 1425 1504 2890 2935 3007 3067 3122 3129 3136 3144", "structure_Å": "Ni1 0.00 0.00 1.59; C2 3.14 -2.44 3.35; H3 2.54 -3.12 2.71; H4 4.20 -2.65 3.13; H5 2.94 -2.72 4.40; C6 2.80 -1.01 3.11; H7 3.61 -0.27 3.18; H8 3.25 -1.03 1.26; C9 1.49 -0.51 3.20; C10 0.26 -1.28 3.28; H11 0.19 -2.37 3.28; C12 -0.82 -0.39 3.46; H13 -1.87 -0.66 3.60; C14 -0.31 0.96 3.41; H15 -0.89 1.87 3.51; C16 1.09 0.88 3.20; H17 1.78 1.73 3.13; Al(s) -1.63 1.13 0.08; Al(s) 1.61 -1.16 0.03; Ni(s) 0.92 1.29 -0.18; Ni(s) -0.92 -1.34 -0.14; Ni(s) 4.09 -1.19 -0.10"}}, "run_times": ["a search for a fragment's poses with the learned potential PET-MAD (81 atoms): 725 s on 16 vCPUs (AMD EPYC).", "a search for a step's saddles with the learned potential PET-MAD (81 atoms): 1,213 s on 16 vCPUs (AMD EPYC).", "rev-vdW-DF2 search for a saddle and its ends in our DFT code, with the learned potential PET-MAD choosing the steps (81 atoms): 617 s on 16 vCPUs (AMD EPYC).", "rev-vdW-DF2 relaxation of a slab in our DFT code (64 atoms): 23 s on 16 vCPUs (AMD EPYC).", "rev-vdW-DF2 single point on a slab in our DFT code, with a search for lower electronic states, 3 runs (64 to 81 atoms): 12 to 166 s each on 16 vCPUs (AMD EPYC).", "r²SCAN+rVV10 single point on a slab in our DFT code, with a search for lower electronic states, 2 runs (64 to 81 atoms): 68 to 117 s each on 16 vCPUs (AMD EPYC).", "optB88-vdW single point on a slab in our DFT code, with a search for lower electronic states, 2 runs (64 to 81 atoms): 25 to 47 s each on 16 vCPUs (AMD EPYC).", "RPBE single point on a slab in our DFT code, with a search for lower electronic states, 2 runs (64 to 81 atoms): 17 to 39 s each on 16 vCPUs (AMD EPYC).", "searches for saddles and their ends with a learned potential, and not DFT (81 atoms): 20 s on one shared H100.", "rev-vdW-DF2 force constants of an adsorbate by finite differences in our DFT code, 3 runs (81 atoms): 282 to 438 s each on 16 vCPUs (AMD EPYC)."]}